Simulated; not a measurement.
{"formula": "La2Ir2Cu", "space_group": "Immm", "property": "Bader charges", "method": {"name": "r²SCAN, with Bader's analysis of the density", "program": "our DFT code", "known_error": "In our tests on over 100 crystals, our DFT code's and VASP's mean charges of an element differed by 0.01 e in the median, and by about 0.3 e at most, in perchlorates, where our DFT code's match a calculation with all the electrons."}, "notes": ["A Bader charge is not an oxidation state: in a salt it's usually smaller, and in an alloy it also counts how the atoms share the space.", "Our own script averages the atoms' charges, and gives any maximum of the density on a bond between two like atoms of a non-metal or metalloid to those atoms.", "Electrons between the atoms, as in an electride, count as an atom's unless the density has a maximum there.", "The values leave out spin–orbit coupling."], "structure": {"cell": {"a": 4.317, "b": 5.818, "c": 8.516}, "sites": [["La", "4i", 0, 0, 0.3042], ["Ir", "4g", 0, 0.247, 0], ["Cu", "2b", 0, 0.5, 0.5]], "relaxed_in": "r²SCAN", "starting_structure": "a calculated one from the Alexandria database"}, "values": {"mean_charges_e": {"La": 1.41, "Ir": -1.34, "Cu": -0.14}, "mean_basin_volumes_Å3": {"La": 21.0, "Ir": 24.4, "Cu": 16.1}}, "ground_state": {"method": "r²SCAN", "program": "our DFT code", "energy_above_hull_meV_per_atom": 32, "magnetic_order": "none"}, "run_times": {"this_property": ["Our DFT code, r²SCAN single point with Bader charges (5 atoms, 864 k-points): 24 s on 4 vCPUs (AMD EPYC)."]}}